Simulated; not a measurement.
{"formula": "Zr5GaSb2", "space_group": "I4/mcm", "property": "electric field gradients and quadrupole couplings", "method": {"name": "r²SCAN", "program": "dft", "known_error": "In our tests on 74 crystals, 83 quadrupole couplings of various elements lay typically 10% from the measured ones, and within 25% four times in five, though small ones can be far off."}, "notes": ["The gradients are for atoms at rest. Vzz is the tensor's principal value of largest size. A coupling is the size of eQVzz/h, for the isotope's tabulated quadrupole moment Q (Stone, IAEA, INDC(NDS)-0833, 2021). A site's number counts its element's sites in the structure's order.", "Spin–orbit coupling is left out, which can move the gradients at and beside Sb. In our tests it moved some heavy elements' by next to nothing, and Bi's in Bi₂Se₃ by over half."], "caution": "Some of these results are doubtful; see the notes after them.", "values": {"sites": {"Zr1": {"Vzz_1e21_V_per_m2": 6.11, "asymmetry": 0.0, "isotope": "91Zr", "quadrupole_coupling_size_MHz": 26.0, "highest_NQR_line_MHz": 7.8}, "Zr2": {"Vzz_1e21_V_per_m2": -3.41, "asymmetry": 0.84, "isotope": "91Zr", "quadrupole_coupling_size_MHz": 14.5, "highest_NQR_line_MHz": 3.94}, "Ga": {"Vzz_1e21_V_per_m2": 6.04, "asymmetry": 0.0, "isotope": "69Ga", "quadrupole_coupling_size_MHz": 25.0, "highest_NQR_line_MHz": 12.5}, "Sb": {"Vzz_1e21_V_per_m2": 12.3, "asymmetry": 0.88, "Vzz_axis": "along c", "isotope": "121Sb", "quadrupole_coupling_size_MHz": 162, "highest_NQR_line_MHz": 43.6}}}, "structure": {"cell": {"a": 11.115, "c": 5.538}, "sites": [["Zr", "4b", 0, 0.5, 0.25], ["Zr", "16k", 0.0759, 0.213, 0], ["Ga", "4a", 0, 0, 0.25], ["Sb", "8h", 0.1635, 0.6635, 0]], "relaxed_in": "r²SCAN", "starting_structure": "a guess, made by putting other elements into a known structure and scaling its cell"}, "ground_state": {"method": "r²SCAN", "program": "dft", "energy_above_hull_meV_per_atom": 0, "magnetic_order": "none"}, "notes_on_the_results": {"notes": ["By Löwdin's projections, Sb's p orbital along the axis of Vzz holds 1.21 electrons, and the two across it 1.26 each on average. These counts move charge from anions to cations, so they compare only between sites with like neighbours, and to about 0.03 electron. In our tests an imbalance of under 0.2 electron followed the gradient poorly.", "At Zr1, Zr2 and Ga, a coarser mesh of k-points may change the gradient by up to a quarter, or by 0.04 × 10²¹ V/m² where it is small.", "Where the asymmetry is near 1, Vzz's sign and axis say little."]}, "run_times": {"this_property": ["r²SCAN single point with electric field gradients, 2 runs (16 atoms): 10 s (320 k-points) and 21 s (648 k-points) on 16 vCPUs (Intel Xeon).", "r²SCAN single point (16 atoms, 320 k-points): 19 s on 16 vCPUs (Intel Xeon).", "Together these used 13 vCPU-minutes."]}}